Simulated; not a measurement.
{"material": "amorphous Hf₆₄Lu₃₆ oxynitride with 50% N", "nominal_atomic_percent": {"Hf": 26.06, "Lu": 14.66, "N": 29.64, "O": 29.64}, "how_its_cells_were_made": "The learned potential PET-MAD-S 1.6 cooled 6 melts of about 100 atoms (starting temperature 4400 to 4500 K) at 98 to 290 K/ps, with its pressure corrected to DFT's, to 45% of their starting temperature, and then to 300 K in a few ps. VASP, in r²SCAN+rVV10 without spin, then relaxed each glass's atoms and volume at 0 K. Springs kept the hot anions from pairing. So fast a quench leaves more disorder than a real glass has, and the composition may really crystallise or unmix.", "cell": "Number 2 of 6. One cell's values scatter about the glass's.", "atoms_in_the_cell": {"Hf": 25, "Lu": 14, "N": 28, "O": 29}, "structure": {"method": "A learned potential's quench, last relaxed in r²SCAN+rVV10 by our DFT code.", "cubic_cell_side_angstrom": 11.051, "positions_angstrom": {"Hf": [[9.34, 6.17, 8.65], [7.07, 6.02, 5.84], [3.86, 4.03, 6.96], [1.35, 10.1, 6.77], [1.31, 4.84, 8.76], [5.22, 4.31, 1.79], [10.42, 5.86, 1.06], [10.63, 9.05, 0.85], [1.24, 0.5, 1.61], [2.23, 5.0, 3.7], [6.85, 3.35, 7.38], [1.72, 2.1, 5.15], [7.75, 7.21, 0.33], [4.02, 10.5, 4.27], [4.15, 0.52, 7.32], [9.77, 8.42, 6.52], [7.41, 8.24, 3.37], [3.41, 2.87, 10.13], [7.91, 5.07, 2.86], [1.54, 7.05, 6.28], [10.81, 3.22, 2.75], [4.62, 7.09, 4.13], [5.16, 8.61, 10.56], [9.11, 10.23, 9.04], [6.47, 4.77, 10.12]], "Lu": [[6.64, 9.25, 7.15], [6.35, 1.17, 10.2], [6.05, 10.69, 2.03], [9.07, 0.59, 2.27], [9.3, 0.87, 5.68], [0.61, 1.64, 8.62], [1.25, 8.35, 9.42], [3.03, 10.8, 10.29], [9.88, 4.25, 6.27], [9.39, 3.02, 10.52], [2.46, 6.3, 0.79], [1.18, 8.67, 3.38], [4.17, 7.17, 8.14], [5.25, 2.62, 4.63]], "N": [[0.96, 4.79, 2.06], [1.03, 10.03, 10.95], [10.73, 6.42, 7.03], [0.37, 8.85, 5.4], [5.21, 8.88, 3.55], [3.21, 3.53, 4.96], [8.83, 7.03, 2.1], [2.31, 1.56, 0.12], [2.41, 3.04, 8.17], [9.33, 4.13, 1.7], [2.75, 0.4, 5.72], [5.81, 4.49, 5.94], [5.22, 2.14, 6.85], [2.66, 5.7, 7.36], [8.76, 5.57, 10.51], [3.79, 5.63, 2.49], [2.42, 8.48, 7.44], [0.68, 7.49, 1.51], [6.57, 5.51, 1.06], [5.19, 3.33, 0.03], [2.38, 6.92, 4.41], [10.64, 3.73, 8.77], [3.31, 7.86, 10.39], [8.05, 5.13, 7.52], [10.75, 10.23, 2.41], [10.84, 9.56, 8.07], [4.93, 0.89, 3.39], [6.48, 6.43, 3.8]], "O": [[8.07, 8.07, 5.34], [8.98, 8.92, 10.67], [2.48, 10.25, 2.86], [5.02, 9.19, 8.64], [5.47, 7.35, 6.34], [0.32, 6.42, 9.97], [6.19, 6.95, 9.87], [2.23, 0.1, 8.36], [9.53, 1.87, 3.85], [5.14, 4.61, 8.57], [8.68, 5.08, 4.75], [0.2, 1.29, 6.48], [5.22, 10.4, 6.11], [9.75, 1.0, 9.56], [8.48, 7.96, 8.18], [8.45, 2.54, 6.49], [6.53, 8.57, 1.2], [7.81, 10.25, 3.3], [4.4, 1.2, 9.29], [7.45, 0.89, 0.92], [1.36, 1.8, 3.25], [7.16, 10.72, 8.9], [4.99, 10.54, 0.16], [2.46, 4.7, 10.41], [0.43, 3.84, 4.76], [10.64, 1.81, 1.21], [7.43, 3.0, 9.47], [8.63, 10.25, 6.8], [6.49, 3.58, 3.13]]}}, "density": {"method": "The volume that VASP's r²SCAN+rVV10 gave after the learned potential's quench.", "known_error": "It was 4% from the measured density (root mean square) in 45 oxide glasses and dense films.", "g_per_cm3": 9.56}, "thermal_conductivity": {"method": "Calculated by the harmonic theory of Allen and Feldman, in r²SCAN+rVV10 without spin, by our plane-wave PAW DFT code. That relaxed the cell's atoms again at its volume, to 0.003 eV/Å, and found its force constants by perturbation theory, at 500 eV and Γ. They were interpolated to 4×4×4 wavevectors, with the long-ranged forces of the Born charges. A mode's diffusivity sums its couplings to the others by the heat flux, and we gave that sum's delta function a Gaussian's standard deviation of 1 meV, which is four spacings of the lower half of the modes. The modes have Bose–Einstein statistics, and the structure is frozen at every temperature. Anharmonicity, the long free paths of sound waves, any electrons' heat and a film's interfaces are left out.", "known_error": "It usually reads low, and it failed its check on films. For about 55 bulk oxide glasses at room temperature, it gave a median 0.8 of the measured value, and 0.65 to 1.1 for eight in ten. About a quarter of those were measured as diffusivities, which we multiplied by our own heat capacities. For 19 oxide and nitride films the median was 0.8 too, but that range was 0.5 to 1.6, and it predicted the changes between one laboratory's films no better than assuming none. In–Zn and In–Ga–Zn oxides read 0.45 to 0.75, and no oxide of Hf or Zr could be checked. Other temperatures are nearly unchecked, and the cold values can be much lower still, as Si₃N₄'s was at 100 K.", "at_300_k_w_per_m_k": 0.723, "along_x_y_and_z_at_300_k_w_per_m_k": [0.757, 0.699, 0.711], "by_temperature_w_per_m_k": {"100 K": 0.389, "150 K": 0.511, "200 K": 0.604, "250 K": 0.673, "300 K": 0.723, "400 K": 0.786, "500 K": 0.821, "600 K": 0.843}}, "dielectric_response": {"method": "Perturbation theory in r²SCAN+rVV10 by our DFT code, on a shifted 2×2×2 mesh, with the ions' part from the harmonic modes at Γ. One soft mode can dominate that part in a cell.", "known_error": "These weren't themselves checked against measurements. In 356 oxide cells both constants were a median 2% above those of a method in VASP, whose static constant erred by about 25% against measured oxides. That one was 1.6 to 1.8 times too high for five of nine films with much La or Zr, and only 0.4 to 0.6 of the four highest measured constants, those of Nb₂O₅, SrTa₂O₆, LaLuO₃ and a bismuth borate.", "electronic_dielectric_constant": 5.51, "static_dielectric_constant": 20.8, "mean_born_charges_e": {"Hf": 4.55, "Lu": 3.72, "N": -3.18, "O": -2.64}}, "notes_on_the_results": {"remarks": ["1 of the 6 melts showed Bragg peaks at first, and ended amorphous only when cooled again, faster."]}, "run_times": ["r²SCAN+rVV10 relaxation, perturbation theory with a field and Allen–Feldman sums in our DFT code (96 atoms): 932 s on 16 vCPUs (AMD EPYC)."]}